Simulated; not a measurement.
{"formula": "Fe3CoRh2", "space_group": "Cmmm", "property": "relaxed structure and formation energy", "method": {"name": "r²SCAN", "program": "dft", "known_error": "On magnetic metals in our tests, it missed measured formation enthalpies by 0.08 eV per atom and volumes by 2% on average. Its competing phases and elements may have used any of our builds. Put on one zero, their energies agreed within 0.13 meV per atom in nine of ten, but about one magnetic run in fifty ended in another state."}, "notes": ["A learned potential took the relaxation's first steps, and DFT finished it. No distortion of lower symmetry was looked for, except any that an order of spins or orbitals brings, so the crystal may be unstable against one.", "The hull is built from a list of measured and predicted phases of these elements, in the same method. Most of those were relaxed by a learned potential and then loosely by DFT, which in a few left the potential's cell as it was.", "In our tests the cohesive energies of 22 transition metals missed by 0.4 eV per atom on average, and a compound carries its elements' errors in proportion.", "The states at the Fermi level are averaged over about 0.1 eV.", "A label such as Fe1 counts that element's sites, in the structure's order.", "The formation energy is relative to ferromagnetic bcc Fe, ferromagnetic fcc Co (lower in r²SCAN than its usual form) and fcc Rh.", "Our list of phases has no other structure of this formula, so none was compared.", "r²SCAN puts the magnetic metals Cr, Fe and Co too low in energy beside many of their compounds, so one that has been made can seem unstable, most of all where that element is among its competing phases. In our tests, the formation energies of CoSb, Co₂P, Zr₂Co, HfCo₂, FeGe, FeSi and Cr₃Si lay about 0.1 to 0.2 eV per atom above measured ones, but those of Pt's alloys with Cr or Fe (CrPt₃, FePt, FePt₃ and Fe₃Pt) lay about as far below.", "The calculation leaves out spin–orbit coupling, which is strong on Rh, and can change or remove the moments, and with them the order and any gap.", "r²SCAN can give a metal moments that are too large, or that the real one lacks, and can choose the wrong order."], "structure": {"cell": {"a": 4.157, "b": 12.492, "c": 5.908}, "sites": [["Fe", "4k", 0, 0, 0.2447], ["Fe", "8n", 0, 0.3299, 0.2384], ["Co", "4i", 0, 0.1662, 0], ["Rh", "2b", 0.5, 0, 0], ["Rh", "2c", 0.5, 0, 0.5], ["Rh", "4j", 0, 0.1664, 0.5]], "relaxed_in": "r²SCAN", "before_relaxation": {"source": "a calculated one from the Alexandria database", "space_group": "Cmmm", "cell": {"a": 4.195, "b": 12.584, "c": 5.884}, "sites": [["Fe", "4k", 0, 0, 0.2431], ["Fe", "8n", 0, 0.3288, 0.235], ["Co", "4i", 0, 0.1649, 0], ["Rh", "2b", 0.5, 0, 0], ["Rh", "2c", 0.5, 0, 0.5], ["Rh", "4j", 0, 0.166, 0.5]]}}, "values": {"formation_energy_eV_per_atom": -0.214, "energy_above_hull_meV_per_atom": 16, "cohesive_energy_eV_per_atom": 5.15, "band_gap_eV": 0.0, "states_at_fermi_level_per_eV_per_atom": 0.72, "unenhanced_sommerfeld_coefficient_mJ_per_K2_per_mol_of_atoms": 1.69, "density_g_per_cm3": 9.36, "volume_Å3_per_atom": 12.78, "magnetic_order": "ferromagnetic", "kind_of_order_is_decided_in_this_method": true, "net_moment_μB_per_formula_unit": 13.56, "dimensions_of_bonding": 3, "is_polar": false, "nearest_neighbours_Å": {"Fe–Co": 2.48, "Fe–Rh": 2.53}, "neighbours": {"Fe1": "2 Co at 2.53 Å, 6 Rh (2 at 2.53 and 4 at 2.57 Å) and 6 Fe (1 at 2.89, 4 at 2.97 and 1 at 3.02 Å)", "Fe2": "3 Co (1 at 2.48 and 2 at 2.51 Å), 5 Rh at 2.55 to 2.63 Å and 5 Fe (1 at 2.82, 2 at 2.88 and 2 at 2.97 Å)", "Co": "8 Fe (2 at 2.48, 4 at 2.51 and 2 at 2.53 Å), 4 Rh (2 at 2.94 and 2 at 2.95 Å) and 2 Co at 2.95 Å", "Rh1": "8 Fe (4 at 2.53 and 4 at 2.55 Å), 4 Co at 2.94 Å and 2 Rh at 2.95 Å", "Rh2": "8 Fe (4 at 2.57 and 4 at 2.63 Å) and 6 Rh (4 at 2.94 and 2 at 2.95 Å)", "Rh3": "8 Fe (2 at 2.56, 2 at 2.57 and 4 at 2.59 Å), 4 Rh (2 at 2.94 and 2 at 2.95 Å) and 2 Co at 2.95 Å"}, "lowest_mixture_of_other_formulas": [{"formula": "FeRh", "space_group": "Pm-3m", "share_of_atoms": 0.667, "formation_energy_eV_per_atom": -0.235, "structure_is_from": "the Materials Project"}, {"formula": "FeCo", "space_group": "Pm-3m", "share_of_atoms": 0.333, "formation_energy_eV_per_atom": -0.219, "structure_is_from": "the Materials Project"}], "energy_above_that_mixture_meV_per_atom": 16}, "run_times": {"relaxation_and_ground_state": ["The learned potential PET-OMat, first guess at the structure, which DFT may not use (12 atoms): 17 s on 4 vCPUs (Intel Xeon).", "r²SCAN single point, 2 runs (12 atoms): 24 s (320 k-points, light settings) and 38 s (72 k-points, spin-polarised) on 4 vCPUs (Intel Xeon).", "r²SCAN single point, 34 runs (spin-polarised): from 9 s (12 atoms, 320 k-points, light settings) to 1.8 min (24 atoms, 210 k-points, light settings) on 16 vCPUs, summing to 18 min.", "r²SCAN relaxation, 4 runs (spin-polarised): from 16 s (12 atoms, 270 k-points, 5 steps) to 3.0 min (24 atoms, 144 k-points, 7 steps) on 16 vCPUs, summing to 4.3 min.", "r²SCAN single point with band energies (12 atoms, 560 k-points, bands at 244 k-points, spin-polarised): 34 s on 16 vCPUs (AMD EPYC).", "Together these used 6.1 vCPU-hours."]}}